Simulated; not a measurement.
{"formula": "AlTiN2", "space_group": "P4/mmm", "property": "plasma frequency and Fermi velocity", "method": {"name": "r²SCAN", "program": "The DFT code and BoltzTraP2 26.3.1", "known_error": "In our tests on 28 metals, its plasma frequencies missed the measured ones by 13% in the median and were mostly too high, most of all in the magnets Fe and FeSn, at 1.7 and 2.6 times the measured."}, "notes": ["BoltzTraP2 interpolated the bands from 468 irreducible k-points. The sums over the Fermi surface are at 300 K, without spin–orbit coupling. The plasma frequency is Drude's, unscreened. All electrons are taken to have one mean free path λ, which isn't calculated. Correlations that make electrons heavier are left out."], "caution": "The crystal's structure or ground state is in some doubt; see the notes after the results.", "structure": {"cell": {"a": 2.927, "c": 4.204}, "sites": [["Al", "1a", 0, 0, 0], ["Ti", "1d", 0.5, 0.5, 0.5], ["N", "1b", 0, 0, 0.5], ["N", "1c", 0.5, 0.5, 0]], "relaxed_in": "r²SCAN", "starting_structure": "an ordered model of a disordered alloy, made by putting other elements into a structure from the Materials Project or the Crystallography Open Database and relaxing it with the learned potential PET-OMat"}, "values": {"plasma_frequency_eV": 5.94, "rms_fermi_velocity_1e5_m_per_s": 6.98, "resistivity_times_mean_free_path_1e-16_ohm_m2": 9.85, "lowest_plasma_frequency_eV": 5.54, "highest_plasma_frequency_eV": 6.13, "resistivity_times_mean_free_path_along_best_axis_1e-16_ohm_m2": 9.58, "resistivity_times_mean_free_path_along_worst_axis_1e-16_ohm_m2": 10.4}, "ground_state": {"method": "r²SCAN", "program": "dft", "energy_above_hull_meV_per_atom": 267, "magnetic_order": "none"}, "notes_on_the_results": {"notes": ["The plasma frequency is 6.13 eV in the ab plane and 5.54 along c, with a root mean square of 5.94.", "The resistivity times λ is 9.58 × 10⁻¹⁶ Ω m² in the ab plane and 10.4 along c, with a harmonic mean of 9.85.", "The remaining notes are on the crystal's structure and ground state.", "Another structure of this formula, one from the Materials Project in space group R-3m, lies 50 meV per atom below the crystal."]}, "run_times": {"this_property": ["r²SCAN single point with band energies, 3 runs (4 atoms, 1,210 k-points): from 5 s (bands at 468 k-points) to 7 s (bands at 189 k-points) on 4 vCPUs (AMD EPYC), summing to 17 s.", "BoltzTraP2, band interpolation and Boltzmann transport, 2 runs (4 atoms, 3 bands): 7 s (189 irreducible k-points) and 7 s (468 irreducible k-points) on 4 vCPUs (AMD EPYC).", "Together these used 2.1 vCPU-minutes."]}}